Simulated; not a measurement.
{"fragment": "AlCpCl2", "formula": "AlC5H5Cl2", "abbreviations": {"Cp": "cyclopentadienyl, C5H5"}, "face": "Al₃Ta(110)", "about": "Part of a network of reactions for the thermal atomic layer deposition of Al3Ta on itself. The slab was cut from the crystal at rev-vdW-DF2's lattice (a = 3.846, c = 8.550 Å), and is 8.1 Å thick, with its lowest 57% of atoms held and Al outermost. In rev-vdW-DF2 it had the lowest surface energy of 23 endings of 9 low-index faces that aren't polar, each in its smallest cell, at chemical potentials midway between those of the film's equilibria with its two neighbouring solids. In rev-vdW-DF2's tests of this slab with Cl, CO and an adatom, a finer k-mesh than the energies' moved an energy of adsorption by up to 0.01 eV (0.7%), a wider cell (where the site was the same) by 0.01 eV (0.6%), and more held layers by 0.04 eV (2.3%), where the percentages are of those energies' mean size.", "method": "Plane-wave PAW DFT. rev-vdW-DF2 made the structures and vibrations, from starts that learned potentials proposed, and r²SCAN+rVV10, optB88-vdW and RPBE are single points on those structures. optB88-vdW is close kin to rev-vdW-DF2, so their agreement shows little, and RPBE has no dispersion, so it binds large fragments too weakly. A star marks what is adsorbed. Each fragment is alone in its cell on a clean face, where a film that grows is crowded and rough. Energies are electronic, with no zero-point energy unless they say so. The slab is Al66Ta18, with its lowest 48 atoms held, in a cell of 1.40 nm² by 25 Å, with a dipole correction. Its k-mesh is 2×2 shifted for structures and 3×3 for energies, which are extrapolated from a Gaussian smearing of 0.2 eV. Each energy had a search for lower electronic states. rev-vdW-DF2's also tested for a magnet, and the other methods have spin only where it found one. Free molecules and solids were relaxed in rev-vdW-DF2 too, in cells and meshes of their own, and each method has one cutoff for them and the slab. Atoms count as bonded within 1.22 times the sum of their covalent radii plus 0.1 Å, and hollows of different stacking aren't told apart. Wavenumbers are with the slab held still, so by the reduced mass the stretch of a bond to one of its atoms is too low, by up to about half where that atom is much the lighter.", "search": "The learned potential PET-MAD relaxed 112 starts, which were made by docking it at random sites. It then tried 96 changes to the lowest. Another learned potential relaxed 144 more starts. DFT relaxed 3 of the proposed structures.", "known_errors": ["Against 9 binding energies of H, O and small molecules on Ru, Rh and Ir, derived from measurements, the mean absolute error was 0.33 eV (29% of the mean size) in rev-vdW-DF2, 0.49 (43%) in r²SCAN+rVV10, 0.33 (29%) in optB88-vdW and 0.29 (25%) in RPBE. In rev-vdW-DF2, all of them were too strong. RPBE's error is mostly that of NH₃ and two alkanes, which it binds too weakly or not at all. In rev-vdW-DF2, 7 differences between them of over 0.2 eV (0.61 on average) were 25% off, and 100% had the right sign. So rev-vdW-DF2 missed our pass mark (0.2 eV and 25%, with differences under 50% off and 85% right in sign). Trends between faces are barely tested. No measured case had a halogen, a precursor or a large ligand, or was on Mo or a compound.", "In all 26 whole reactions that were checked against tabulated enthalpies (of metal halides, carbonyls and RuO₄), all four methods put the way from the gaseous precursor to the film too far uphill, by a mean 1.6 to 1.9 eV a molecule (47% to 57% of the mean size). Their spread doesn't show this error, and how it's shared among the steps is unknown.", "A random 75 early fragments were searched again, about three times as hard and from another seed. In rev-vdW-DF2 that found a state over 0.1 eV lower (3% of a mean formation energy) in 6 of them, by at most 0.8 eV. The larger ones among them had had about 50 to 65 starts on PET-MAD, where later ones have 112."], "first_starts_that_became_something_else_on_PET-MAD": {"AlCpCl* + Cl*": 26, "Al(cyclo[CCHCHCHCH])Cl2* + H*": 1}, "adsorption_energy_eV": {"reaction": "AlCpCl2(g) → AlCpCl2*", "rev-vdW-DF2": -2.46, "r²SCAN+rVV10": -2.46, "optB88-vdW": -2.45, "RPBE": -1.14, "range": "1.32 eV, 62% of their mean size (0.01 eV without RPBE)", "signs": "agree"}, "formation_energy_eV": {"reaction": "Al(solid) + 5 CH4(g) + 2 HCl(g) → AlCpCl2* + 8.5 H2(g)", "rev-vdW-DF2": 1.2, "r²SCAN+rVV10": 1.76, "optB88-vdW": 0.97, "RPBE": 3.29, "range": "2.32 eV, 129% of their mean size (0.79 eV without RPBE)", "signs": "agree"}, "desorption": {"about": "Whole, by detailed balance with an ideal gas, assuming that every collision sticks with no barrier, on 15 sites a nm². It may react sooner. The adsorbate's atoms vibrate harmonically on a rigid slab, with imaginary modes and those under 50 cm⁻¹ raised to that, which understates the entropy of what is loosely bound.", "°C": [200, 300, 400], "rev-vdW-DF2_zero_point_change_on_adsorbing_eV": -0.01, "free_energy_of_adsorption_at_10_Pa_eV": {"rev-vdW-DF2": [-1.08, -0.8, -0.53], "r²SCAN+rVV10": [-1.08, -0.8, -0.53], "optB88-vdW": [-1.07, -0.79, -0.52], "RPBE": [0.24, 0.52, 0.79]}, "log10_rate_constant_per_s": {"rev-vdW-DF2": [-7.7, -3.3, -0.2], "r²SCAN+rVV10": [-7.7, -3.3, -0.2], "optB88-vdW": [-7.6, -3.2, -0.2], "RPBE": [6.3, 8.3, 9.6], "range": [14.0, 11.6, 9.8], "range_without_RPBE": [0.1, 0.1, 0.0]}}, "in_rev-vdW-DF2": {"bonded": "Al to 4 Al and 1 Ta; Cl to 1 Al (×2)", "bonds_to_the_slab_Å": {"Al1–Ta(s)": [2.7], "Al1–Al(s)": [2.85, 2.85, 3.15, 3.15], "Cl12–Al(s)": [2.42], "Cl13–Al(s)": [2.42]}, "own_bonds_Å": {"Al1–C2": 2.11, "C2–C4": 1.44, "C4–C6": 1.4, "C6–C8": 1.44, "C2–C10": 1.44, "C8–C10": 1.4, "Al1–Cl12": 2.36, "Al1–Cl13": 2.36}, "bader_charge_e": -1.12, "bader_charges_e": {"Al1": 1.35, "C2": -0.45, "C4": -0.11, "C6": -0.18, "C8": -0.18, "C10": -0.11, "Cl12": -0.87, "Cl13": -0.87}, "work_function_eV": {"clean": 4.01, "with_it": 3.93}, "d_band_centre_of_the_bonded_atoms_when_clean_eV": 0.47, "largest_move_of_a_slab_atom_Å": 0.1, "wavenumbers_cm-1": "50 64 76 78 115 137 138 159 163 176 202 218 284 306 380 579 607 752 762 773 820 825 862 878 975 998 1042 1052 1102 1236 1324 1365 1401 1447 3084 3105 3116 3127 3131", "poses_and_their_eV_above_it_on_the_structures_mesh": [["Al to 4 Al and 1 Ta; Cl to 1 Al (×2)", 0.0], ["Al to 4 Al and 1 Ta; Cl to 1 Al (×2)", 0.37]], "structure_Å": "Al1 0.00 0.00 1.54; C2 -0.01 -1.27 3.23; H3 0.00 -0.46 3.96; C4 1.15 -2.08 2.94; H5 2.19 -1.79 3.11; C6 0.71 -3.30 2.42; H7 1.33 -4.16 2.16; C8 -0.73 -3.30 2.42; H9 -1.37 -4.14 2.15; C10 -1.17 -2.07 2.93; H11 -2.20 -1.77 3.10; Cl12 -1.66 1.44 2.40; Cl13 1.66 1.44 2.40; Ta(s) 0.00 -0.23 -1.16; Al(s) 1.40 -2.39 0.05; Al(s) -1.42 1.97 0.05; Al(s) -1.40 -2.39 0.05; Al(s) 1.43 1.98 0.05"}, "run_times": ["a search for a fragment's poses with the learned potential PET-MAD (97 atoms): 1,188 s on 16 vCPUs (Intel Xeon).", "relaxations with a learned potential, and not DFT (97 atoms): 36 s on one shared H100.", "rev-vdW-DF2 relaxation of a slab, 4 runs (84 to 97 atoms): 35 to 669 s each on 16 vCPUs (AMD EPYC, Intel Xeon).", "rev-vdW-DF2 single point on a slab, with a search for lower electronic states, 3 runs (84 to 97 atoms): 18 to 240 s each on 16 vCPUs (AMD EPYC).", "r²SCAN+rVV10 single point on a slab, with a search for lower electronic states, 2 runs (84 to 97 atoms): 126 to 294 s each on 16 vCPUs (AMD EPYC, Intel Xeon).", "optB88-vdW single point on a slab, with a search for lower electronic states, 2 runs (84 to 97 atoms): 29 to 51 s each on 16 vCPUs (AMD EPYC).", "RPBE single point on a slab, with a search for lower electronic states, 2 runs (84 to 97 atoms): 28 to 68 s each on 16 vCPUs (AMD EPYC, Intel Xeon).", "rev-vdW-DF2 force constants of an adsorbate by finite differences in the DFT code, 3 runs (97 atoms): 587 to 806 s each on 16 vCPUs (Intel Xeon)."]}